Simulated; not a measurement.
{"formula": "RbNa2SbBr6", "space_group": "R3", "property": "orbital make-up of the electronic states", "method": {"name": "r²SCAN+rVV10, with Löwdin's projections of the states", "program": "our DFT code", "known_error": "In our tests on 61 crystals, our DFT code and VASP agreed within 0.05 eV on a centre and 1 point on a share nine times in ten, but another choice of orbitals often changes a share by 10 to 60% of itself, and typically moves a centre by 0.1 eV, or by 0.3 for an early metal's d and 0.7 for a metal's p."}, "notes": ["Our DFT code projects the states on free atoms' orbitals, made orthogonal by Löwdin's method, and our own script averages over energy, so counts and shares are approximate.", "A shell's centre is the mean energy of the middle 80% of its filled states, over all its element's atoms, and its marks are the means around their 10% and 90% points. Its count includes its share of the bonds, so a formally empty shell has one too.", "Energies are from the valence-band top, and states are counted down to −17 eV. A shell may have gaps between its marks, so its centre is a mean and needn't be a level. Weight in a distant band can pull a mark far out, and the centre too.", "The shares of the highest filled and the lowest empty state are means over any states that are degenerate with them. Those within 0.3 eV can differ, since a flatter band nearby can outweigh that state.", "The rest of the states lies in shells that aren't named, such as most elements' outer s, or in no orbital, as between the atoms. Most metals' empty p shells aren't projected on, so their neighbours' counts and shares take in part of that weight.", "These states are calculated without spin–orbit coupling, which would split Br 4p, Rb 4p and Sb 5p.", "The remaining notes are on the crystal's structure and ground state.", "The gap of a halide in r²SCAN+rVV10 is typically 25 to 35% too narrow, by our tests.", "With spin–orbit coupling a gap in r²SCAN+rVV10 is usually too narrow, so it needn't be nearer the real one than the gap without."], "values": {"filled_shells": {"Rb 4p": {"electrons_per_atom": 6.0, "centre_eV": -9.58, "lower_mark_eV": -9.6, "upper_mark_eV": -9.5}, "Sb 5s": {"electrons_per_atom": 2.0, "centre_eV": -7.32, "lower_mark_eV": -10.8, "upper_mark_eV": -0.1}, "Sb 5p": {"electrons_per_atom": 2.1, "centre_eV": null, "lower_mark_eV": null, "upper_mark_eV": -2.9}, "Br 4p": {"electrons_per_atom": 5.5, "centre_eV": -1.58, "lower_mark_eV": -3.2, "upper_mark_eV": -0.7}}, "shares_within_0.3_eV_of_the_valence_band_top_percent": {"Br 4p": 80, "Sb 5s": 18, "the rest": 2}, "shares_within_0.3_eV_of_the_conduction_band_bottom_percent": {"Sb 5p": 59, "Br 4p": 29, "the rest": 12}, "shares_of_the_highest_filled_state_percent": {"Br 4p": 81, "Sb 5s": 17, "the rest": 2}, "shares_of_the_lowest_empty_state_percent": {"Sb 5p": 55, "Br 4p": 25, "the rest": 19}}, "structure": {"cell": {"a": 7.512, "c": 20.288}, "sites": [["Rb", "3a", 0, 0, 0], ["Na", "3a", 0, 0, 0.199], ["Na", "3a", 0, 0, 0.7226], ["Sb", "3a", 0, 0, 0.5296], ["Br", "9b", 0.0065, 0.335, 0.1225], ["Br", "9b", 0.0944, 0.7434, 0.283]], "relaxed_in": "r²SCAN+rVV10", "starting_structure": "a calculated one from the Alexandria database"}, "ground_state": {"method": "r²SCAN+rVV10", "program": "our DFT code", "energy_above_hull_meV_per_atom": 45, "magnetic_order": "none"}, "notes_on_the_results": {"notes": ["Part of Sb 5p lies far down, among the s bands, which pull its lower mark down to −11.8 eV, and can pull its centre too, which comes out at −3.99 eV, so neither is given as a value.", "The highest energy at which Rb 4p holds most of the states is −9.54 eV, and the next band begins 1.15 eV above that."]}, "run_times": {"this_property": ["Our DFT code, r²SCAN+rVV10 single point with density of states (10 atoms, 4×4×4 k-mesh, 9×9×9 k-mesh for the density of states): 54 s on 16 vCPUs (Intel Xeon)."]}}